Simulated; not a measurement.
{"formula": "Ca3PCl3", "space_group": "Pm-3m", "property": "infrared spectrum", "method": {"name": "r²SCAN+rVV10, from the harmonic vibrations at Γ and the Born charges, with the response to a field in r²SCAN", "program": "dft", "known_error": "In our tests of r²SCAN on 200 measured infrared and Raman lines of 41 crystals, half of the frequencies were within 1.6% and nine in ten within 7%, soft ones worst, but no intensity was compared with a measurement."}, "notes": ["Only a few kinds of bond are examined in naming a mode's motion, so it may also stretch others.", "The lines are at their harmonic, transverse frequencies. Stability away from Γ wasn't calculated. Intensities are areas, averaged over directions and for a mole of the formula as it's written. A relative one has the largest as 100, and is null where symmetry forbids the line. Only the main shares of the kinetic energy are given.", "The remaining notes are on the crystal's structure and ground state.", "The gap in r²SCAN+rVV10 is typically 20 to 30% too narrow, by our tests."], "caution": "The crystal's structure or ground state is in some doubt; see the notes after the results.", "values": {"infrared_active_lines": 4, "strongest_line_cm-1": 205, "its_intensity_km_per_mol": 1424, "total_intensity_km_per_mol": 2531, "highest_polar_longitudinal_frequency_cm-1": 351, "lines": [{"frequency_cm-1": 74, "symmetry": "T1u", "relative_intensity": 2, "raman_active": false, "kinetic_energy": "Cl 86%"}, {"frequency_cm-1": 95, "symmetry": "T2u", "relative_intensity": null, "raman_active": false, "kinetic_energy": "Ca 62%, Cl 38%"}, {"frequency_cm-1": 167, "symmetry": "T1u", "relative_intensity": 0, "raman_active": false, "kinetic_energy": "Ca 70%, P 20%"}, {"frequency_cm-1": 204, "symmetry": "T2u", "relative_intensity": null, "raman_active": false, "kinetic_energy": "Cl 62%, Ca 38%", "motion": "stretches Ca–Cl"}, {"frequency_cm-1": 205, "symmetry": "T1u", "relative_intensity": 100, "raman_active": false, "kinetic_energy": "Cl 60%, Ca 40%", "motion": "stretches Ca–Cl"}, {"frequency_cm-1": 286, "symmetry": "T1u", "relative_intensity": 75, "raman_active": false, "kinetic_energy": "P 63%, Ca 35%", "motion": "stretches Ca–P"}]}, "structure": {"cell": {"a": 5.655}, "sites": [["Ca", "3c", 0, 0.5, 0.5], ["P", "1b", 0.5, 0.5, 0.5], ["Cl", "3d", 0.5, 0, 0]], "relaxed_in": "r²SCAN+rVV10", "starting_structure": "a measured one from the Crystallography Open Database"}, "ground_state": {"method": "r²SCAN+rVV10", "program": "dft", "energy_above_hull_meV_per_atom": 0, "magnetic_order": "none"}, "notes_on_the_results": {"notes": ["By symmetry, the optical modes are 4T1u, seen in infrared spectra alone; and 2T2u, seen in neither.", "The Born charges, as means over directions and each element's atoms, are 2.32 for Ca, −2.86 for P and −1.36 for Cl. A line's dipole needn't follow from the mean Born charges, since their principal values run from −1.78 to −0.53 for Cl. A flat surface's strongest phonon polariton, at which the permittivity is −1, lies at 336 cm⁻¹, and most of its motion is that of lines of higher frequency than the one at 205 cm⁻¹.", "The remaining notes are on the crystal's structure and ground state.", "Learned potentials relaxed some other structures of this formula and put them higher, and DFT didn't calculate them, so one may still be lower."]}, "run_times": {"this_property": ["r²SCAN+rVV10 finite-difference Γ-point phonons with their ground state (7 atoms, 5×5×5 k-mesh): 16 s on 16 vCPUs (AMD EPYC).", "r²SCAN DFPT permittivity and Born charges with their ground state (7 atoms, 5×5×5 k-mesh, further k-points of its own for the field's response): 22 s on 4 vCPUs (AMD EPYC).", "Together these used 5.7 vCPU-minutes."]}}